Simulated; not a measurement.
{"formula": "Na3Y3PuSe8", "space_group": "R-3m", "property": "relaxed structure and formation energy", "method": {"name": "r²SCAN+rVV10", "program": "dft", "known_error": "On compounds of Pa to Cm in our tests, with or without rVV10, it missed over 50 measured formation enthalpies by 0.07 to 0.08 eV per atom and 147 volumes by 2.2% on average."}, "notes": ["A learned potential took the relaxation's first steps, and DFT finished it. No distortion of lower symmetry was looked for, except any that an order of spins or orbitals brings, so the crystal may be unstable against one.", "The values with spin–orbit coupling rest on a further run, with no atom moved and the spins started along c. All the others leave it out. With Pa to Cm we haven't tested the coupling's effect on the formation energy against measurement, and it can differ much between functionals and between programs.", "The hull is built from a list of measured and predicted phases of these elements, in the same method. Most of those were relaxed by a learned potential and then loosely by DFT, which in a few left the potential's cell as it was.", "In our tests the cohesive energies of 22 transition metals missed by 0.4 eV per atom on average, and a compound carries its elements' errors in proportion.", "In our tests the cohesive energies of Th to Cm missed by up to 1 eV per atom.", "The density takes Pu's mass number as 244.", "A label such as Se1 counts that element's sites, in the structure's order.", "The formation energy is relative to bcc Na, hcp Y (ferromagnetic in r²SCAN+rVV10, unlike the real metal; the moments lower that metal by about 40 meV per Y atom), distorted δ-Pu (not its usual form, antiferromagnetic in r²SCAN+rVV10, unlike the real metal) and trigonal Se.", "Our list of phases has no other structure of this formula, so none was compared.", "A partly filled 5f shell has several states in r²SCAN, and a calculation can end in one that is up to 0.1 eV per atom above the lowest, with another gap and another ranking of the magnetic orders.", "The moments on plutonium are the spins alone, without the orbital moment, which opposes the spin and is usually as large or larger. The real moments on plutonium, and their order, may be quite different, or they may vanish. With five 5f electrons plutonium's real moment is about 1 μB at most, and with six it is zero, so a larger spin here doesn't mean a larger real moment.", "Plutonium has no stable isotope, so this crystal is radioactive.", "With spin–orbit coupling a gap in r²SCAN+rVV10 is usually too narrow, so it needn't be nearer the real one than the gap without.", "r²SCAN+rVV10 can choose the wrong magnetic order, or give one to a crystal that really has none."], "caution": "Some of these results are doubtful; see the notes after them.", "values": {"formation_energy_eV_per_atom": -1.888, "energy_above_hull_meV_per_atom": 39, "cohesive_energy_eV_per_atom": 4.67, "band_gap_eV": 0.75, "gap_is_direct": false, "least_direct_gap_eV": 0.82, "density_g_per_cm3": 5.01, "volume_Å3_per_atom": 26.79, "magnetic_order": "antiferromagnetic", "kind_of_order_is_decided_in_this_method": true, "net_moment_μB_per_formula_unit": 0.0, "formation_energy_with_spin_orbit_eV_per_atom": -1.893, "band_gap_with_spin_orbit_eV": 0.57, "dimensions_of_bonding": 3, "is_polar": false, "nearest_neighbours_Å": {"Pu–Se": 2.83, "Y–Se": 2.86, "Na–Se": 2.99}, "neighbours": {"Na": "6 Se (2 at 2.99 and 4 at 3.00 Å) [NaSe₆ octahedron, angles 86 to 94°]", "Y": "6 Se (4 at 2.86 and 2 at 2.87 Å) [YSe₆ octahedron, angles 87 to 93°]", "Pu": "6 Se at 2.83 Å [PuSe₆ octahedron]", "Se1": "3 Y at 2.87 Å and 3 Na at 2.99 Å", "Se2": "1 Pu at 2.83 Å, 2 Y at 2.86 Å and 2 Na at 3.00 Å"}, "lowest_mixture_of_other_formulas": [{"formula": "NaYSe2", "space_group": "R-3m", "share_of_atoms": 0.8, "formation_energy_eV_per_atom": -1.995, "structure_is_from": "the Materials Project"}, {"formula": "PuSe2", "space_group": "P2_1/c", "share_of_atoms": 0.2, "formation_energy_eV_per_atom": -1.658, "structure_is_by_analogy": true}], "energy_above_that_mixture_meV_per_atom": 39}, "structure": {"cell": {"a": 8.232, "c": 20.54}, "sites": [["Na", "9d", 0.5, 0, 0.5], ["Y", "9e", 0.5, 0, 0], ["Pu", "3a", 0, 0, 0], ["Se", "6c", 0, 0, 0.2554], ["Se", "18h", 0.1653, 0.8347, 0.0766]], "relaxed_in": "r²SCAN+rVV10", "before_relaxation": {"source": "a calculated one from the Alexandria database", "space_group": "R-3m", "cell": {"a": 8.288, "c": 21.116}, "sites": [["Na", "9d", 0.5, 0, 0.5], ["Y", "9e", 0.5, 0, 0], ["Pu", "3a", 0, 0, 0], ["Se", "6c", 0, 0, 0.2566], ["Se", "18h", 0.1647, 0.8353, 0.0749]]}}, "notes_on_the_results": {"notes": ["Through its 6 Se, Na shares edges with 4 Na, 4 Y and 2 Pu, and corners with 6 Y. Through its 6 Se, Y shares edges with 4 Na, 4 Y and 2 Pu, and corners with 6 Na. Through its 6 Se, Pu shares edges with 6 Na and 6 Y.", "Its gap is called direct or indirect in the zone of the magnetic cell, which is twice as large as the crystal's primitive cell and folds its bands. r²SCAN puts the filled 5f levels of plutonium too high and the empty ones too low, so the real gap may be much wider than r²SCAN's.", "Its band edges weren't searched for again with spin–orbit coupling, so its gap with that may be too wide."]}, "run_times": {"relaxation_and_ground_state": ["The learned potential PET-OMat, first guess at the structure, which DFT may not use (15 atoms): 9 s on 4 vCPUs (Intel Xeon).", "r²SCAN+rVV10 single point, 3 runs (15 atoms, spin-polarised): from 67 s (3×3×3 k-mesh, light settings) to 2.0 min (3×3×3 k-mesh) on 4 vCPUs (Intel Xeon), summing to 4.3 min.", "r²SCAN+rVV10 single point, 8 runs (spin-polarised): from 21 s (30 atoms, 25 k-points, light settings) to 4.3 min (30 atoms, 32 k-points, light settings) on 16 vCPUs, summing to 18 min.", "r²SCAN+rVV10 relaxation, 3 runs (spin-polarised): from 2.4 min (15 atoms, 4×4×4 k-mesh, 6 steps) to 4.7 min (30 atoms, 24 k-points, 4 steps) on 16 vCPUs (Intel Xeon), summing to 11 min.", "r²SCAN+rVV10 single point with band energies, 3 runs (30 atoms, spin-polarised): from 95 s (18 k-points, bands at 10 k-points) to 7.2 min (64 k-points, bands at 63 k-points) on 16 vCPUs (Intel Xeon), summing to 13 min.", "r²SCAN+rVV10+SOC single point with band energies (30 atoms, 18 k-points, bands at 10 k-points): 13 min on 16 vCPUs (Intel Xeon).", "Together these used 15 vCPU-hours."]}}